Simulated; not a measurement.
{"formula": "Ca5Ag2Al", "space_group": "I4/mcm", "property": "plasma frequency and Fermi velocity", "method": {"name": "r²SCAN", "program": "The DFT code and BoltzTraP2 26.3.1", "known_error": "In our tests on 28 metals, its plasma frequencies missed the measured ones by 13% in the median and were mostly too high, most of all in the magnets Fe and FeSn, at 1.7 and 2.6 times the measured."}, "notes": ["BoltzTraP2 interpolated the bands from 5517 irreducible k-points. The sums over the Fermi surface are at 300 K, without spin–orbit coupling. The plasma frequency is Drude's, unscreened. All electrons are taken to have one mean free path λ, which isn't calculated. Correlations that make electrons heavier are left out."], "values": {"plasma_frequency_eV": 2.56, "rms_fermi_velocity_1e5_m_per_s": 3.48, "resistivity_times_mean_free_path_1e-16_ohm_m2": 28.1, "lowest_plasma_frequency_eV": 2.51, "highest_plasma_frequency_eV": 2.65, "resistivity_times_mean_free_path_along_best_axis_1e-16_ohm_m2": 27.9, "resistivity_times_mean_free_path_along_worst_axis_1e-16_ohm_m2": 28.3}, "structure": {"cell": {"a": 8.044, "c": 14.765}, "sites": [["Ca", "4c", 0, 0, 0], ["Ca", "16l", 0.1711, 0.6711, 0.1449], ["Ag", "8h", 0.3771, 0.8771, 0], ["Al", "4a", 0, 0, 0.25]], "relaxed_in": "r²SCAN", "starting_structure": "a calculated one from the Alexandria database"}, "ground_state": {"method": "r²SCAN", "program": "dft", "energy_above_hull_meV_per_atom": 0, "magnetic_order": "none"}, "notes_on_the_results": {"notes": ["The plasma frequency is 2.51 eV in the ab plane and 2.65 along c, with a root mean square of 2.56. On their own k-mesh, these sums have 0.62 states per eV and atom at the Fermi level.", "The resistivity times λ is 27.9 × 10⁻¹⁶ Ω m² in the ab plane and 28.3 along c, with a harmonic mean of 28.1."]}, "run_times": {"this_property": ["r²SCAN single point with band energies, 18 runs (16 atoms, 5×5×5 k-mesh): from 11 s (bands at 22 k-points) to 85 s (bands at 1,103 k-points) on 16 vCPUs (AMD EPYC), summing to 14 min.", "BoltzTraP2, band interpolation and Boltzmann transport, 6 runs (16 atoms, 11 bands): from 2 s (22 irreducible k-points) to 34 s (2,041 irreducible k-points) on 4 vCPUs (AMD EPYC), summing to 53 s.", "BoltzTraP2, band interpolation and Boltzmann transport (16 atoms, 11 bands, 5,517 irreducible k-points): 2.6 min on 32 vCPUs (AMD EPYC).", "Together these used 5.1 vCPU-hours."]}}